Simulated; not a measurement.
{"series": "Reduction of Mn(III) with only water's ligands, at a net charge of q, to Mn(II), with a proton for each electron", "what_changes": "the net charge q, by protons", "about": "These values are gathered from the members' own records, and the series may have further members that aren't given here. A pair of members is compared in the methods that have both. The methods disagree on it if two put it in opposite orders, each by more than any stated margin, and it's otherwise too close to tell if one is within that margin. Signs are counted likewise. A percentage is null where the mean size is within the margin. Agreement between methods doesn't show that they're right.", "quantities": [{"quantity": "standard potential against the hydrogen electrode, in V, with 12 outer waters", "methods_and_checks": ["Single points in def2-TZVPD and SMD water, with any CCSD(T) in a local approximation (DLPNO) and near its basis limit, on B3LYP-D4's structures and vibrations of the lowest forms that a learned potential proposed, at 25 °C. Any CCSD(T) has ωB97M-V's outer waters. All methods share their arrangements, which scatter by about 6 kJ/mol a solute, so small differences between members may be chance. Against 76 potentials that were measured, or follow from measured constants, ωB97M-V's values with 12 outer waters were 0.20 V off on average (34% of their mean size), with a mean error of +0.12. The other methods' average misses were: PBE0-D3(BJ) 0.19, r²SCAN-D4 0.31, CCSD(T) 0.08 (on 12). Between like-charged cases that differ only in the ion or the ligand, the 104 changes were off by 35% of their measured mean size, and 96% of the 83 of 0.2 V or more had the right sign. Within one oxidation state, the 46 changes were off by 14% of their measured mean size, and 100% of the 35 of 0.2 V or more had the right sign. The check of ωB97M-V, whose marks were 0.3 V, 50% and 85%, was passed."], "members": [{"member": "q = +2", "note": "[Mn(OH)(H₂O)₅]²⁺ + H⁺ + e⁻ ⇌ [Mn(H₂O)₆]²⁺. Its record lists a doubt.", "ωB97M-V": 1.49, "PBE0-D3(BJ)": 1.36, "r²SCAN-D4": 0.76}, {"member": "q = +1", "note": "[Mn(OH)₂(H₂O)₄]⁺ + H⁺ + e⁻ ⇌ [Mn(OH)(H₂O)₅]⁺.", "ωB97M-V": 1.19, "PBE0-D3(BJ)": 1.13, "r²SCAN-D4": 0.54}, {"member": "q = 0", "note": "[Mn(OH)₃(H₂O)₃] + H⁺ + e⁻ ⇌ [Mn(OH)₂(H₂O)₄].", "ωB97M-V": 0.87, "PBE0-D3(BJ)": 0.82, "r²SCAN-D4": 0.27}, {"member": "q = −1", "note": "[Mn(OH)₄(H₂O)₂]⁻ + H⁺ + e⁻ ⇌ [Mn(OH)₃(H₂O)₂]⁻ + H₂O. Its record lists a doubt.", "ωB97M-V": 0.51, "PBE0-D3(BJ)": 0.54, "r²SCAN-D4": -0.06}], "agreement": {"margin": 0.05, "all methods": {"on_each_member's_sign": {"agree": 3, "disagree": 1}, "on_each_pair's_order": {"agree": 6, "disagree": 0}}, "PBE0-D3(BJ) against ωB97M-V": {"on_each_member's_sign": {"agree": 4, "disagree": 0}, "on_each_pair's_order": {"agree": 6, "disagree": 0}, "mean_difference": -0.0525, "mean_absolute_difference_as_percent_of_the_mean_size": 6.7, "mean_absolute_difference_in_changes_between_members_as_percent_of_their_mean_size": 15.0}, "r²SCAN-D4 against ωB97M-V": {"on_each_member's_sign": {"agree": 3, "disagree": 1}, "on_each_pair's_order": {"agree": 6, "disagree": 0}, "mean_difference": -0.637, "mean_absolute_difference_as_percent_of_the_mean_size": 62.8, "mean_absolute_difference_in_changes_between_members_as_percent_of_their_mean_size": 16.3}}}, {"quantity": "standard potential against the hydrogen electrode, in V, with no outer waters", "methods_and_checks": ["Single points in def2-TZVPD and SMD water, with any CCSD(T) in a local approximation (DLPNO) and near its basis limit, on B3LYP-D4's structures and vibrations of the lowest forms that a learned potential proposed, at 25 °C. Each species' form was chosen by ωB97M-V, allowing for outer waters, and so needn't be its lowest without them, or in another method. Against 76 potentials that were measured, or follow from measured constants, ωB97M-V's values with no outer waters were 0.47 V off on average (83% of their mean size), with a mean error of +0.43. The other methods' average misses were: PBE0-D3(BJ) 0.36, r²SCAN-D4 0.27, LC-ωPBE-D3(BJ) 0.44, CCSD(T) 0.29 (on 12). Between like-charged cases that differ only in the ion or the ligand, the 104 changes were off by 29% of their measured mean size, and 99% of the 83 of 0.2 V or more had the right sign. Within one oxidation state, the 46 changes were off by 18% of their measured mean size, and 100% of the 35 of 0.2 V or more had the right sign. The check of ωB97M-V, whose marks were 0.3 V, 50% and 85%, was missed."], "members": [{"member": "q = +2", "note": "[Mn(OH)(H₂O)₅]²⁺ + H⁺ + e⁻ ⇌ [Mn(H₂O)₆]²⁺. Its record lists a doubt.", "ωB97M-V": 1.79, "PBE0-D3(BJ)": 1.71, "r²SCAN-D4": 1.13, "LC-ωPBE-D3(BJ)": 1.76}, {"member": "q = +1", "note": "[Mn(OH)₂(H₂O)₄]⁺ + H⁺ + e⁻ ⇌ [Mn(OH)(H₂O)₅]⁺.", "ωB97M-V": 1.18, "PBE0-D3(BJ)": 1.07, "r²SCAN-D4": 0.5, "LC-ωPBE-D3(BJ)": 1.14}, {"member": "q = 0", "note": "[Mn(OH)₃(H₂O)₃] + H⁺ + e⁻ ⇌ [Mn(OH)₂(H₂O)₃] + H₂O.", "ωB97M-V": 0.72, "PBE0-D3(BJ)": 0.64, "r²SCAN-D4": 0.04, "LC-ωPBE-D3(BJ)": 0.72}, {"member": "q = −1", "note": "[Mn(OH)₄(H₂O)₂]⁻ + H⁺ + e⁻ ⇌ [Mn(OH)₃(H₂O)]⁻ + 2 H₂O. Its record lists a doubt.", "ωB97M-V": 0.51, "PBE0-D3(BJ)": 0.46, "r²SCAN-D4": -0.17, "LC-ωPBE-D3(BJ)": 0.55}], "agreement": {"margin": 0.05, "all methods": {"on_each_member's_sign": {"agree": 2, "disagree": 1, "too_close_to_tell": 1}, "on_each_pair's_order": {"agree": 6, "disagree": 0}}, "PBE0-D3(BJ) against ωB97M-V": {"on_each_member's_sign": {"agree": 4, "disagree": 0}, "on_each_pair's_order": {"agree": 6, "disagree": 0}, "mean_difference": -0.08, "mean_absolute_difference_as_percent_of_the_mean_size": 7.6, "mean_absolute_difference_in_changes_between_members_as_percent_of_their_mean_size": 4.2}, "r²SCAN-D4 against ωB97M-V": {"on_each_member's_sign": {"agree": 2, "disagree": 1, "too_close_to_tell": 1}, "on_each_pair's_order": {"agree": 6, "disagree": 0}, "mean_difference": -0.675, "mean_absolute_difference_as_percent_of_the_mean_size": 64.3, "mean_absolute_difference_in_changes_between_members_as_percent_of_their_mean_size": 1.4}, "LC-ωPBE-D3(BJ) against ωB97M-V": {"on_each_member's_sign": {"agree": 4, "disagree": 0}, "on_each_pair's_order": {"agree": 6, "disagree": 0}, "mean_difference": -0.0075, "mean_absolute_difference_as_percent_of_the_mean_size": 2.6, "mean_absolute_difference_in_changes_between_members_as_percent_of_their_mean_size": 6.3}}}]}